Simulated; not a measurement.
{"material": "amorphous SiO₂/largely crystalline HfO₂ with an oxide layer of 50% Al and 50% Lu", "family": "dipole layers between amorphous silica and largely crystalline hafnia", "design": {"dopant": "Al", "codopant": "Lu", "share": 50}, "added_cations_1e14_per_cm2": {"Al": 3.63, "Lu": 3.63}, "method": "Learned potentials made this structure. NEP89 quenched the two films, and PET-MAD relaxed them, and then, with every mass set to 25 u, melted the middle of the stack at 5000 K, held it at 3200 K for 4.5 ps, cooled it to 1400 K in 9 ps and then to 100 K, and relaxed it. r²SCAN at 500 eV (PAW, Γ point, dipole correction) then relaxed it for up to 12 steps, towards 0.12 eV/Å. Atoms tagged 0 stayed where the potentials put them, and those tagged 2 moved as one body. The undoped stacks' and crystalline oxides' values were calculated beforehand in the DFT code, with the same PAW files. A threshold shift is the vacuum step of a blank, which is the same stack with a layer of HfO₂, less this stack's.", "check_against_measurements": "This method missed its check: for six elements, differences between mean shifts were 0.32 V off, where 0.25 was allowed and predicting no change gives 0.44. That supports a large change's direction, and not its size. The other quantities are unchecked. Measured with Al alone, in other stacks: +40 mV for each 10¹⁴/cm² (Suarez-Segovia et al., IEEE Electron Device Letters), and +0.12 V for 0.56 nm of its oxide (Zheng et al., IEEE Transactions on Electron Devices, 2022). No measured shift was compared for Lu.", "limits": "There is no silicon channel, gate metal or fixed charge, and the layer was put at the interface by hand. The potentials have no explicit long-range electrostatics. PET-MAD's energies favour large dipoles more than r²SCAN's do, so it probably exaggerates differences between layers. The slab's free faces can set its gap. The melt's height is fixed by an assumed volume for each oxide, which the added thickness mostly repeats.", "note": "This is one small glass. Its step scatters from glass to glass by 0.6 to 1.2 V, depending on the layer, so only the mean of many is a prediction. A state's shares are as the DFT code divides it among the atoms, and another division would give other shares.", "zero_of_the_shifts": "The blank only adds HfO₂ to HfO₂, which should shift nothing, yet its vacuum step lies 0.26 ± 0.05 V from that of the stack with no layer, for an unknown cause. So the zero of these shifts is unsure by about that much, and those from the blank were mostly more negative than the measured ones. This layer's mean shift is negative from the blank and positive from the stack with no layer, so the calculation doesn't show which way it moves a threshold.", "threshold_shift_of_all_cells_V": {"mean": -0.135, "standard_error": 0.084, "cells": 128, "mean_from_the_stack_with_no_layer": 0.13}, "r2SCAN": {"vacuum_step_hafnia_less_silica_eV": -1.401, "slab_gap_eV": 4.079, "highest_filled_state_shares": {"Si": 0.01, "O": 0.94, "Hf": 0.01, "Al": 0.04, "Lu": 0.0}, "lowest_empty_state_shares": {"Si": 0.0, "O": 0.38, "Hf": 0.61, "Al": 0.01, "Lu": 0.01}, "threshold_shift_V": -0.574, "largest_force_left_eV_per_angstrom": 0.114, "dopants": {"Al": {"effective_coordination_number": 4.27, "oxygen_bond_angstrom": 1.802, "share_of_its_oxygens_on_Si": 0.56, "share_of_its_oxygens_on_Hf": 0.5}, "Lu": {"effective_coordination_number": 5.34, "oxygen_bond_angstrom": 2.197, "share_of_its_oxygens_on_Si": 0.43, "share_of_its_oxygens_on_Hf": 0.65}}, "Si_O_Si_bridges": 40, "oxygens_on_one_Si": 16, "O_O_bonds": 0}, "structure_from_the_learned_potentials": {"cell_angstrom": [10.5, 10.5, 29.0], "elements": "Si Si O O O Si O Si Si O O Si O O Si O O O O O O Si O O Si Si Si Si O O O Si O O O O Si O Si O O O O O Si O O O Si O O Si O Si O O Si O O O Si O Si O O O O O Si O Si O O O O Hf O Hf O Hf O O Hf O Hf Hf O O Hf O O O Hf O Hf O Hf O O O Hf O Hf O Hf Hf O Hf O O O O O O O O O O O O Hf O O O O Hf Hf O O Hf O O O Hf Hf Hf O Hf O O Hf O O O O O O Al O O O Lu O O Lu Al Lu O Al O Al O Lu O", "tags": "01101100010001111011011010111101100111011111110010010011101000001100010021211111222212222112121221111122111221211121212122121212122221222111221111111111111111111111", "positions_angstrom": [[5.265, 9.789, 6.47], [7.383, 5.886, 9.476], [9.196, 3.777, 15.976], [4.364, 3.748, 6.875], [8.363, 5.357, 10.627], [1.921, 3.099, 13.542], [2.082, 4.79, 7.526], [4.171, 7.804, 8.484], [0.012, 1.104, 7.197], [7.126, 9.567, 14.493], [4.382, 6.175, 8.203], [0.307, 8.926, 6.206], [2.952, 1.602, 7.68], [1.676, 8.35, 16.332], [10.022, 7.558, 11.388], [8.035, 2.867, 13.371], [0.392, 3.072, 13.982], [5.263, 8.869, 7.848], [9.69, 3.327, 11.274], [5.693, 8.396, 12.399], [6.665, 4.502, 8.996], [5.855, 8.55, 14.038], [1.79, 2.938, 9.402], [0.81, 10.486, 6.309], [1.559, 8.893, 12.981], [8.231, 9.89, 6.442], [9.396, 5.451, 16.154], [5.141, 7.434, 11.196], [2.824, 3.256, 14.957], [2.837, 9.783, 12.539], [0.596, 0.721, 8.695], [6.422, 6.021, 15.776], [9.102, 0.909, 15.05], [3.448, 6.298, 5.834], [4.139, 8.991, 5.544], [8.983, 7.826, 12.573], [3.175, 0.736, 11.906], [6.972, 2.756, 11.037], [2.056, 1.378, 9.013], [4.681, 1.168, 12.299], [9.343, 8.121, 10.012], [0.229, 6.013, 15.531], [6.355, 6.875, 10.254], [2.455, 4.312, 12.52], [9.865, 4.775, 10.524], [2.185, 1.758, 12.693], [1.498, 8.148, 5.415], [10.365, 4.466, 9.002], [8.434, 2.43, 11.789], [6.758, 9.815, 5.784], [2.825, 8.132, 7.625], [5.917, 3.384, 9.925], [8.307, 6.558, 8.295], [2.994, 7.885, 6.018], [4.158, 8.114, 10.074], [2.818, 0.716, 10.288], [3.976, 4.695, 12.07], [8.932, 0.849, 6.834], [4.24, 6.263, 11.868], [9.318, 9.075, 5.516], [3.603, 5.219, 7.095], [0.397, 2.699, 7.087], [4.455, 2.186, 7.482], [5.073, 0.924, 6.645], [4.811, 4.19, 13.398], [0.166, 6.035, 11.187], [5.297, 2.321, 8.881], [10.45, 8.149, 7.624], [1.056, 3.74, 8.195], [1.911, 7.523, 13.669], [9.045, 8.014, 8.453], [8.076, 9.159, 7.876], [2.155, 5.617, 23.526], [3.968, 9.503, 17.761], [9.15, 5.617, 23.522], [5.685, 8.234, 18.405], [6.022, 6.608, 17.228], [3.764, 5.318, 19.253], [0.596, 9.616, 18.065], [7.374, 0.506, 19.335], [9.144, 2.808, 23.582], [2.149, 0.366, 23.532], [0.402, 1.658, 23.16], [0.406, 0.405, 21.576], [9.174, 2.956, 17.989], [9.157, 9.496, 22.062], [9.155, 0.368, 23.534], [0.401, 3.131, 21.773], [3.903, 6.907, 23.158], [7.689, 1.456, 17.327], [4.04, 3.96, 17.745], [5.652, 8.057, 23.585], [7.429, 5.436, 19.378], [5.648, 0.366, 23.518], [2.141, 8.133, 18.343], [7.41, 0.4, 21.576], [2.153, 4.244, 22.054], [9.156, 4.468, 19.893], [4.021, 1.494, 17.567], [4.603, 9.265, 14.755], [5.69, 2.778, 17.388], [4.047, 7.334, 19.154], [9.148, 4.242, 22.056], [7.388, 5.653, 21.576], [0.511, 5.425, 19.306], [3.868, 0.509, 19.398], [0.525, 9.738, 13.998], [5.646, 4.246, 22.058], [2.155, 2.809, 23.583], [7.379, 7.421, 19.242], [2.153, 8.059, 23.584], [6.929, 9.672, 17.596], [2.297, 9.619, 19.918], [2.12, 1.607, 19.25], [7.407, 8.377, 21.773], [9.115, 1.712, 19.577], [5.648, 5.615, 23.536], [9.054, 9.711, 19.828], [3.89, 0.398, 21.571], [2.194, 0.752, 15.846], [5.653, 9.488, 22.055], [5.645, 2.807, 23.583], [0.399, 7.424, 19.262], [3.904, 8.373, 21.765], [5.664, 9.707, 19.914], [3.898, 1.657, 23.152], [0.435, 10.195, 16.058], [3.9, 3.121, 21.757], [2.144, 6.095, 18.16], [7.402, 6.906, 23.16], [0.406, 8.377, 21.763], [0.407, 5.654, 21.571], [7.395, 3.127, 21.763], [0.387, 0.556, 19.426], [0.405, 6.91, 23.154], [2.154, 9.495, 22.056], [3.907, 5.65, 21.574], [4.034, 0.149, 16.012], [2.158, 4.42, 20.019], [5.75, 1.737, 19.259], [7.398, 1.66, 23.154], [9.158, 8.057, 23.586], [5.642, 4.736, 19.909], [7.302, 3.911, 18.012], [0.729, 8.638, 11.607], [0.49, 3.861, 17.994], [9.157, 9.228, 16.356], [4.03, 4.598, 15.041], [3.208, 5.976, 15.505], [5.494, 1.629, 15.526], [5.93, 7.026, 14.603], [2.107, 2.646, 17.232], [4.652, 3.94, 10.799], [8.697, 0.866, 11.874], [8.965, 9.8, 13.233], [7.853, 10.452, 16.142], [5.856, 2.332, 13.501], [0.078, 1.434, 17.366], [9.346, 2.638, 14.6], [5.725, 4.505, 15.722], [1.765, 6.874, 15.263], [9.253, 5.909, 17.762], [9.204, 8.216, 18.262], [8.011, 5.984, 15.513]]}, "structure_after_r2SCAN": {"cell_angstrom": [10.5, 10.5, 29.0], "elements": "Si Si O O O Si O Si Si O O Si O O Si O O O O O O Si O O Si Si Si Si O O O Si O O O O Si O Si O O O O O Si O O O Si O O Si O Si O O Si O O O Si O Si O O O O O Si O Si O O O O Hf O Hf O Hf O O Hf O Hf Hf O O Hf O O O Hf O Hf O Hf O O O Hf O Hf O Hf Hf O Hf O O O O O O O O O O O O Hf O O O O Hf Hf O O Hf O O O Hf Hf Hf O Hf O O Hf O O O O O O Al O O O Lu O O Lu Al Lu O Al O Al O Lu O", "tags": "01101100010001111011011010111101100111011111110010010011101000001100010021211111222212222112121221111122111221211121212122121212122221222111221111111111111111111111", "positions_angstrom": [[5.265, 9.789, 6.47], [7.415, 5.866, 9.464], [9.474, 3.614, 15.716], [4.364, 3.748, 6.875], [8.397, 5.359, 10.629], [2.112, 3.065, 13.419], [2.082, 4.79, 7.526], [4.171, 7.804, 8.484], [0.012, 1.104, 7.197], [7.352, 9.494, 14.255], [4.382, 6.175, 8.203], [0.307, 8.926, 6.206], [2.952, 1.602, 7.68], [1.93, 8.215, 15.994], [10.186, 7.522, 11.286], [8.188, 2.715, 13.215], [0.564, 2.89, 13.709], [5.263, 8.869, 7.848], [9.773, 3.313, 11.201], [5.866, 8.412, 12.233], [6.665, 4.502, 8.996], [6.119, 8.432, 13.845], [1.789, 2.935, 9.404], [0.81, 10.486, 6.309], [1.776, 8.799, 12.722], [8.231, 9.89, 6.442], [9.733, 5.276, 15.826], [5.206, 7.426, 11.127], [2.904, 3.249, 14.878], [3.067, 9.709, 12.389], [0.596, 0.721, 8.695], [6.818, 5.838, 15.414], [9.351, 0.758, 14.773], [3.448, 6.298, 5.834], [4.139, 8.991, 5.544], [9.245, 7.767, 12.546], [3.414, 0.665, 11.77], [7.055, 2.723, 10.954], [2.056, 1.378, 9.013], [4.953, 1.012, 12.048], [9.354, 8.111, 10.01], [0.606, 5.786, 15.247], [6.385, 6.888, 10.156], [2.524, 4.326, 12.43], [9.9, 4.775, 10.508], [2.579, 1.74, 12.645], [1.498, 8.148, 5.415], [10.365, 4.466, 9.002], [8.545, 2.356, 11.615], [6.758, 9.815, 5.784], [2.825, 8.132, 7.625], [5.948, 3.369, 9.901], [8.307, 6.558, 8.295], [2.994, 7.885, 6.018], [4.152, 8.095, 10.072], [2.883, 0.687, 10.217], [4.069, 4.7, 12.088], [8.932, 0.849, 6.834], [4.39, 6.25, 11.871], [9.318, 9.075, 5.516], [3.603, 5.219, 7.095], [0.397, 2.699, 7.087], [4.455, 2.186, 7.482], [5.073, 0.924, 6.645], [4.858, 4.092, 13.376], [0.274, 5.998, 11.105], [5.297, 2.321, 8.881], [10.45, 8.149, 7.624], [1.056, 3.74, 8.195], [2.1, 7.398, 13.358], [9.045, 8.014, 8.453], [8.076, 9.159, 7.876], [2.447, 5.414, 23.15], [4.234, 9.373, 17.448], [9.442, 5.414, 23.146], [5.982, 8.056, 18.022], [6.463, 6.411, 16.898], [4.052, 5.147, 18.823], [0.868, 9.436, 17.738], [7.648, 0.311, 19.004], [9.436, 2.604, 23.206], [2.441, 0.163, 23.156], [0.694, 1.455, 22.784], [0.697, 0.202, 21.2], [9.446, 2.803, 17.712], [9.449, 9.293, 21.686], [9.447, 0.165, 23.158], [0.693, 2.928, 21.398], [4.194, 6.704, 22.782], [7.93, 1.31, 16.983], [4.317, 3.912, 17.14], [5.944, 7.854, 23.209], [7.699, 5.286, 19.006], [5.94, 0.163, 23.142], [2.418, 7.966, 17.979], [7.702, 0.196, 21.2], [2.445, 4.041, 21.679], [9.431, 4.296, 19.528], [4.304, 1.396, 17.282], [4.862, 9.026, 14.647], [6.042, 2.572, 17.049], [4.351, 7.137, 18.742], [9.44, 4.039, 21.68], [7.68, 5.45, 21.2], [0.805, 5.261, 18.971], [4.145, 0.319, 19.06], [0.757, 9.667, 13.712], [5.937, 4.044, 21.683], [2.447, 2.606, 23.207], [7.648, 7.277, 18.922], [2.444, 7.856, 23.208], [7.18, 9.522, 17.25], [2.592, 9.403, 19.566], [2.388, 1.392, 18.941], [7.699, 8.174, 21.397], [9.373, 1.523, 19.264], [5.94, 5.412, 23.161], [9.34, 9.517, 19.476], [4.182, 0.194, 21.195], [2.444, 0.607, 15.567], [5.945, 9.285, 21.679], [5.937, 2.604, 23.207], [0.682, 7.25, 18.913], [4.196, 8.17, 21.389], [5.953, 9.498, 19.555], [4.189, 1.454, 22.776], [0.686, 10.047, 15.752], [4.192, 2.918, 21.381], [2.406, 5.928, 17.806], [7.694, 6.703, 22.784], [0.697, 8.174, 21.387], [0.699, 5.451, 21.195], [7.687, 2.924, 21.388], [0.64, 0.369, 19.084], [0.697, 6.708, 22.778], [2.446, 9.292, 21.681], [4.199, 5.447, 21.198], [4.285, 0.034, 15.724], [2.48, 4.224, 19.624], [6.051, 1.55, 18.937], [7.69, 1.457, 22.778], [9.45, 7.854, 23.21], [5.906, 4.538, 19.497], [7.596, 3.73, 17.697], [0.926, 8.589, 11.351], [0.748, 3.698, 17.678], [9.411, 9.081, 16.044], [4.263, 4.452, 15.194], [3.59, 5.989, 15.258], [5.73, 1.49, 15.221], [6.311, 6.89, 14.295], [2.324, 2.447, 16.931], [4.729, 3.909, 10.821], [8.852, 0.808, 11.568], [9.178, 9.788, 12.971], [8.096, 10.29, 15.822], [6.002, 2.323, 13.23], [0.328, 1.265, 17.068], [9.548, 2.483, 14.358], [6.134, 4.331, 15.42], [2.084, 6.738, 14.949], [9.528, 5.752, 17.417], [9.481, 8.026, 17.911], [8.398, 5.815, 15.102]]}, "run_times": ["melt and quench of 2 cells with the learned potential PET-MAD, 64 runs (164 atoms): 1,995 to 9,779 s each on 4 vCPUs (AMD EPYC, Intel Xeon).", "r²SCAN relaxation, 128 runs (164 atoms): 112 to 1,323 s each on 16 vCPUs (AMD EPYC, Intel Xeon).", "HSE06 single point, 4 runs (164 atoms): 465 to 847 s each on 16 vCPUs (AMD EPYC, Intel Xeon)."]}